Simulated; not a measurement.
{"series": "the vacancy at site 157 in a stack of Al₂O₃ on GaN(0001), and in stacks of the same bonding, by the channel's share of Al", "what_changes": "the channel's share of Al", "about": "These values are gathered from the members' own records, and the series may have further members that aren't given here. A pair of members is compared in the methods that have both. The methods disagree on it if two put it in opposite orders, each by more than any stated margin, and it's otherwise too close to tell if one is within that margin. Signs are counted likewise. A percentage is null where the mean size is within the margin. Agreement between methods doesn't show that they're right.", "quantities": [{"quantity": "the level +2/+1, in eV over the valence edge that each member names", "methods_and_checks": [{"for": ["0%: a vacancy of O, 0.8 Å into the amorphous Al₂O₃ from interface 1, the Ga face, (0001), of GaN under Al₂O₃ (at O157, which was bonded to two Al and one Ga), from the valence edge of GaN"], "about": "Plane-wave PAW DFT, with waves that fade out about a cutoff of 510 eV and end at 561, the one k-point (¼, ¼, ¼) and 0.01 eV of Gaussian smearing. The meta-GGA r²SCAN and the screened hybrid HSE06 each relaxed all the atoms, at a fixed lattice. Each cell is a periodic stack of 200 to 350 atoms or so, and a charge's images are corrected for in a model of layered dielectrics. Each charge has the lowest form that a search found near that site with the charge kept at the defect. Where a level lies outside the stack's gap, one of its charges is only metastable, and may lie several eV over a form that gives its carrier to the bands. A layer's band edges are calculated apart, in the same functional on a k-mesh, and lined up by the potential at its inner atoms. They are the bulk material's, and lack a thin layer's confinement, though a monolayer's are those of the lone sheet. A crystal's have r²SCAN's shift from spin–orbit coupling, which nothing else has, and a glass's lie in the tails of its bands. Against 10 measured levels of dangling bonds at Si and SiC under SiO₂, HSE06 was 0.58 eV off on average (28% of the gap). That failed our check, as it did no better between like cases than predicting no change. On Si its +1/0 levels were on average 0.31 eV too low (28%), and its 0/−1 levels 0.13 eV too high (12%). On SiC those of a C adatom over a second-layer C, which may not be the measured centre, were 2.01 eV too high (62%). On the hollow site, which was tried afterwards, its +1/0 level was 0.43 eV too low (13%), and its 0/−1 level 0.92 eV too high (28%). Against 46 measured levels of main-group defects in bulk crystals, placed in the middle of such stacks' channels, HSE06 gave a value for 43, and was 0.13 eV off on average (7% of the gap). That missed our marks, but beat predicting no change between like cases. Against 24 measured levels of transition metals placed likewise, HSE06 was 0.18 eV off on average (13% of the gap). That passed our check. Against 9 measured levels in insulators, which are less surely assigned, HSE06 gave a value for 7, and was 0.54 eV off on average (8% of the insulator's calculated gap), mostly too low. That missed our marks, but beat predicting no change between like cases. Against 36 measured valence offsets at insulators, HSE06 was 0.73 eV off on average (36% of their size), mostly too low. That missed our marks, but beat predicting no change between like cases. HSE06's isotropic hyperfine couplings were a median of 22% from 9 measured ones. That missed our marks, but beat predicting no change between like cases. On Al₂O₃ on GaN(0001): The disorder of so small a cell leaves a built-in field of about 0.9 V/nm in the film, in HSE06, which shifts its levels with depth. The Al₂O₃ has partly ordered, following the crystal, with its O in five planes, so it is no true glass, though its band edges are taken as the glass's. No vacancy was annealed. An ionic glass can close up around an ionised one, so charge +2 may reach lower forms, which would raise its levels. In two bulk cells of amorphous IGZO, anneals gained 0.5 to 0.9 eV, though much of that may have been the glass's own ageing."}, {"for": ["25%: a vacancy of O, 0.8 Å into the amorphous Al₂O₃ from interface 1, the Ga face, (0001), of Al₀.₂₅Ga₀.₇₅N under Al₂O₃ (at O157, which was bonded to two Al and one Ga), from the valence edge of Al₀.₂₅Ga₀.₇₅N"], "about": "Plane-wave PAW DFT, with waves that fade out about a cutoff of 510 eV and end at 561, the one k-point (¼, ¼, ¼) and 0.01 eV of Gaussian smearing. The meta-GGA r²SCAN and the screened hybrid HSE06 each relaxed all the atoms, at a fixed lattice. Each cell is a periodic stack of 200 to 350 atoms or so, and a charge's images are corrected for in a model of layered dielectrics. Each charge has the lowest form that a search found near that site with the charge kept at the defect. Where a level lies outside the stack's gap, one of its charges is only metastable, and may lie several eV over a form that gives its carrier to the bands. A layer's band edges are calculated apart, in the same functional on a k-mesh, and lined up by the potential at its inner atoms. They are the bulk material's, and lack a thin layer's confinement, though a monolayer's are those of the lone sheet. A crystal's have r²SCAN's shift from spin–orbit coupling, which nothing else has, and a glass's lie in the tails of its bands. Against 10 measured levels of dangling bonds at Si and SiC under SiO₂, HSE06 was 0.58 eV off on average (28% of the gap). That failed our check, as it did no better between like cases than predicting no change. On Si its +1/0 levels were on average 0.31 eV too low (28%), and its 0/−1 levels 0.13 eV too high (12%). On SiC those of a C adatom over a second-layer C, which may not be the measured centre, were 2.01 eV too high (62%). On the hollow site, which was tried afterwards, its +1/0 level was 0.43 eV too low (13%), and its 0/−1 level 0.92 eV too high (28%). Against 46 measured levels of main-group defects in bulk crystals, placed in the middle of such stacks' channels, HSE06 gave a value for 43, and was 0.13 eV off on average (7% of the gap). That missed our marks, but beat predicting no change between like cases. Against 24 measured levels of transition metals placed likewise, HSE06 was 0.18 eV off on average (13% of the gap). That passed our check. Against 9 measured levels in insulators, which are less surely assigned, HSE06 gave a value for 7, and was 0.54 eV off on average (8% of the insulator's calculated gap), mostly too low. That missed our marks, but beat predicting no change between like cases. Against 36 measured valence offsets at insulators, HSE06 was 0.73 eV off on average (36% of their size), mostly too low. That missed our marks, but beat predicting no change between like cases. HSE06's isotropic hyperfine couplings were a median of 22% from 9 measured ones. That missed our marks, but beat predicting no change between like cases. On Al₂O₃ on Al₀.₂₅Ga₀.₇₅N(0001): The disorder of so small a cell leaves a built-in field of about 0.6 V/nm in the film, in HSE06, which shifts its levels with depth. The Al₂O₃ has partly ordered, following the crystal, with its O in five planes, so it is no true glass, though its band edges are taken as the glass's. No vacancy was annealed. An ionic glass can close up around an ionised one, so charge +2 may reach lower forms, which would raise its levels. In two bulk cells of amorphous IGZO, anneals gained 0.5 to 0.9 eV, though much of that may have been the glass's own ageing."}], "members": [{"member": "0%: a vacancy of O, 0.8 Å into the amorphous Al₂O₃ from interface 1, the Ga face, (0001), of GaN under Al₂O₃ (at O157, which was bonded to two Al and one Ga), from the valence edge of GaN", "note": "In HSE06 these two charges are never the lowest together.", "HSE06": 2.27, "HISS": 2.66, "TASK": 1.9, "r²SCAN": 1.62}, {"member": "25%: a vacancy of O, 0.8 Å into the amorphous Al₂O₃ from interface 1, the Ga face, (0001), of Al₀.₂₅Ga₀.₇₅N under Al₂O₃ (at O157, which was bonded to two Al and one Ga), from the valence edge of Al₀.₂₅Ga₀.₇₅N", "note": "In HSE06 these two charges are never the lowest together.", "HSE06": 2.28, "HISS": 2.77, "TASK": 1.74, "r²SCAN": 1.61}], "agreement": {"margin": 0.05, "HISS against HSE06": {"on_each_member's_sign": {"agree": 2, "disagree": 0}, "on_each_pair's_order": {"agree": 0, "disagree": 0, "too_close_to_tell": 1}, "mean_difference": 0.44, "mean_absolute_difference_as_percent_of_the_mean_size": 19.3, "mean_absolute_difference_in_changes_between_members_as_percent_of_their_mean_size": null}, "TASK against HSE06": {"on_each_member's_sign": {"agree": 2, "disagree": 0}, "on_each_pair's_order": {"agree": 0, "disagree": 0, "too_close_to_tell": 1}, "mean_difference": -0.455, "mean_absolute_difference_as_percent_of_the_mean_size": 20.0, "mean_absolute_difference_in_changes_between_members_as_percent_of_their_mean_size": null}, "r²SCAN against HSE06": {"on_each_member's_sign": {"agree": 2, "disagree": 0}, "on_each_pair's_order": {"agree": 0, "disagree": 0, "too_close_to_tell": 1}, "mean_difference": -0.66, "mean_absolute_difference_as_percent_of_the_mean_size": 29.0, "mean_absolute_difference_in_changes_between_members_as_percent_of_their_mean_size": null}}}, {"quantity": "the level +2/0, in eV over the valence edge that each member names", "methods_and_checks": [{"for": ["0%: a vacancy of O, 0.8 Å into the amorphous Al₂O₃ from interface 1, the Ga face, (0001), of GaN under Al₂O₃ (at O157, which was bonded to two Al and one Ga), from the valence edge of GaN"], "about": "Plane-wave PAW DFT, with waves that fade out about a cutoff of 510 eV and end at 561, the one k-point (¼, ¼, ¼) and 0.01 eV of Gaussian smearing. The meta-GGA r²SCAN and the screened hybrid HSE06 each relaxed all the atoms, at a fixed lattice. Each cell is a periodic stack of 200 to 350 atoms or so, and a charge's images are corrected for in a model of layered dielectrics. Each charge has the lowest form that a search found near that site with the charge kept at the defect. Where a level lies outside the stack's gap, one of its charges is only metastable, and may lie several eV over a form that gives its carrier to the bands. A layer's band edges are calculated apart, in the same functional on a k-mesh, and lined up by the potential at its inner atoms. They are the bulk material's, and lack a thin layer's confinement, though a monolayer's are those of the lone sheet. A crystal's have r²SCAN's shift from spin–orbit coupling, which nothing else has, and a glass's lie in the tails of its bands. Against 10 measured levels of dangling bonds at Si and SiC under SiO₂, HSE06 was 0.58 eV off on average (28% of the gap). That failed our check, as it did no better between like cases than predicting no change. On Si its +1/0 levels were on average 0.31 eV too low (28%), and its 0/−1 levels 0.13 eV too high (12%). On SiC those of a C adatom over a second-layer C, which may not be the measured centre, were 2.01 eV too high (62%). On the hollow site, which was tried afterwards, its +1/0 level was 0.43 eV too low (13%), and its 0/−1 level 0.92 eV too high (28%). Against 46 measured levels of main-group defects in bulk crystals, placed in the middle of such stacks' channels, HSE06 gave a value for 43, and was 0.13 eV off on average (7% of the gap). That missed our marks, but beat predicting no change between like cases. Against 24 measured levels of transition metals placed likewise, HSE06 was 0.18 eV off on average (13% of the gap). That passed our check. Against 9 measured levels in insulators, which are less surely assigned, HSE06 gave a value for 7, and was 0.54 eV off on average (8% of the insulator's calculated gap), mostly too low. That missed our marks, but beat predicting no change between like cases. Against 36 measured valence offsets at insulators, HSE06 was 0.73 eV off on average (36% of their size), mostly too low. That missed our marks, but beat predicting no change between like cases. HSE06's isotropic hyperfine couplings were a median of 22% from 9 measured ones. That missed our marks, but beat predicting no change between like cases. On Al₂O₃ on GaN(0001): The disorder of so small a cell leaves a built-in field of about 0.9 V/nm in the film, in HSE06, which shifts its levels with depth. The Al₂O₃ has partly ordered, following the crystal, with its O in five planes, so it is no true glass, though its band edges are taken as the glass's. No vacancy was annealed. An ionic glass can close up around an ionised one, so charge +2 may reach lower forms, which would raise its levels. In two bulk cells of amorphous IGZO, anneals gained 0.5 to 0.9 eV, though much of that may have been the glass's own ageing."}, {"for": ["25%: a vacancy of O, 0.8 Å into the amorphous Al₂O₃ from interface 1, the Ga face, (0001), of Al₀.₂₅Ga₀.₇₅N under Al₂O₃ (at O157, which was bonded to two Al and one Ga), from the valence edge of Al₀.₂₅Ga₀.₇₅N"], "about": "Plane-wave PAW DFT, with waves that fade out about a cutoff of 510 eV and end at 561, the one k-point (¼, ¼, ¼) and 0.01 eV of Gaussian smearing. The meta-GGA r²SCAN and the screened hybrid HSE06 each relaxed all the atoms, at a fixed lattice. Each cell is a periodic stack of 200 to 350 atoms or so, and a charge's images are corrected for in a model of layered dielectrics. Each charge has the lowest form that a search found near that site with the charge kept at the defect. Where a level lies outside the stack's gap, one of its charges is only metastable, and may lie several eV over a form that gives its carrier to the bands. A layer's band edges are calculated apart, in the same functional on a k-mesh, and lined up by the potential at its inner atoms. They are the bulk material's, and lack a thin layer's confinement, though a monolayer's are those of the lone sheet. A crystal's have r²SCAN's shift from spin–orbit coupling, which nothing else has, and a glass's lie in the tails of its bands. Against 10 measured levels of dangling bonds at Si and SiC under SiO₂, HSE06 was 0.58 eV off on average (28% of the gap). That failed our check, as it did no better between like cases than predicting no change. On Si its +1/0 levels were on average 0.31 eV too low (28%), and its 0/−1 levels 0.13 eV too high (12%). On SiC those of a C adatom over a second-layer C, which may not be the measured centre, were 2.01 eV too high (62%). On the hollow site, which was tried afterwards, its +1/0 level was 0.43 eV too low (13%), and its 0/−1 level 0.92 eV too high (28%). Against 46 measured levels of main-group defects in bulk crystals, placed in the middle of such stacks' channels, HSE06 gave a value for 43, and was 0.13 eV off on average (7% of the gap). That missed our marks, but beat predicting no change between like cases. Against 24 measured levels of transition metals placed likewise, HSE06 was 0.18 eV off on average (13% of the gap). That passed our check. Against 9 measured levels in insulators, which are less surely assigned, HSE06 gave a value for 7, and was 0.54 eV off on average (8% of the insulator's calculated gap), mostly too low. That missed our marks, but beat predicting no change between like cases. Against 36 measured valence offsets at insulators, HSE06 was 0.73 eV off on average (36% of their size), mostly too low. That missed our marks, but beat predicting no change between like cases. HSE06's isotropic hyperfine couplings were a median of 22% from 9 measured ones. That missed our marks, but beat predicting no change between like cases. On Al₂O₃ on Al₀.₂₅Ga₀.₇₅N(0001): The disorder of so small a cell leaves a built-in field of about 0.6 V/nm in the film, in HSE06, which shifts its levels with depth. The Al₂O₃ has partly ordered, following the crystal, with its O in five planes, so it is no true glass, though its band edges are taken as the glass's. No vacancy was annealed. An ionic glass can close up around an ionised one, so charge +2 may reach lower forms, which would raise its levels. In two bulk cells of amorphous IGZO, anneals gained 0.5 to 0.9 eV, though much of that may have been the glass's own ageing."}], "members": [{"member": "0%: a vacancy of O, 0.8 Å into the amorphous Al₂O₃ from interface 1, the Ga face, (0001), of GaN under Al₂O₃ (at O157, which was bonded to two Al and one Ga), from the valence edge of GaN", "HSE06": 2.05, "HISS": 2.47, "TASK": 1.64, "r²SCAN": 1.46}, {"member": "25%: a vacancy of O, 0.8 Å into the amorphous Al₂O₃ from interface 1, the Ga face, (0001), of Al₀.₂₅Ga₀.₇₅N under Al₂O₃ (at O157, which was bonded to two Al and one Ga), from the valence edge of Al₀.₂₅Ga₀.₇₅N", "HSE06": 2.16, "HISS": 2.66, "TASK": 1.7, "r²SCAN": 1.57}], "agreement": {"margin": 0.05, "HISS against HSE06": {"on_each_member's_sign": {"agree": 2, "disagree": 0}, "on_each_pair's_order": {"agree": 1, "disagree": 0}, "mean_difference": 0.46, "mean_absolute_difference_as_percent_of_the_mean_size": 21.9, "mean_absolute_difference_in_changes_between_members_as_percent_of_their_mean_size": 72.7}, "TASK against HSE06": {"on_each_member's_sign": {"agree": 2, "disagree": 0}, "on_each_pair's_order": {"agree": 1, "disagree": 0}, "mean_difference": -0.435, "mean_absolute_difference_as_percent_of_the_mean_size": 20.7, "mean_absolute_difference_in_changes_between_members_as_percent_of_their_mean_size": 45.5}, "r²SCAN against HSE06": {"on_each_member's_sign": {"agree": 2, "disagree": 0}, "on_each_pair's_order": {"agree": 1, "disagree": 0}, "mean_difference": -0.59, "mean_absolute_difference_as_percent_of_the_mean_size": 28.0, "mean_absolute_difference_in_changes_between_members_as_percent_of_their_mean_size": 0.0}}}, {"quantity": "the level +1/0, in eV over the valence edge that each member names", "methods_and_checks": [{"for": ["0%: a vacancy of O, 0.8 Å into the amorphous Al₂O₃ from interface 1, the Ga face, (0001), of GaN under Al₂O₃ (at O157, which was bonded to two Al and one Ga), from the valence edge of GaN"], "about": "Plane-wave PAW DFT, with waves that fade out about a cutoff of 510 eV and end at 561, the one k-point (¼, ¼, ¼) and 0.01 eV of Gaussian smearing. The meta-GGA r²SCAN and the screened hybrid HSE06 each relaxed all the atoms, at a fixed lattice. Each cell is a periodic stack of 200 to 350 atoms or so, and a charge's images are corrected for in a model of layered dielectrics. Each charge has the lowest form that a search found near that site with the charge kept at the defect. Where a level lies outside the stack's gap, one of its charges is only metastable, and may lie several eV over a form that gives its carrier to the bands. A layer's band edges are calculated apart, in the same functional on a k-mesh, and lined up by the potential at its inner atoms. They are the bulk material's, and lack a thin layer's confinement, though a monolayer's are those of the lone sheet. A crystal's have r²SCAN's shift from spin–orbit coupling, which nothing else has, and a glass's lie in the tails of its bands. Against 10 measured levels of dangling bonds at Si and SiC under SiO₂, HSE06 was 0.58 eV off on average (28% of the gap). That failed our check, as it did no better between like cases than predicting no change. On Si its +1/0 levels were on average 0.31 eV too low (28%), and its 0/−1 levels 0.13 eV too high (12%). On SiC those of a C adatom over a second-layer C, which may not be the measured centre, were 2.01 eV too high (62%). On the hollow site, which was tried afterwards, its +1/0 level was 0.43 eV too low (13%), and its 0/−1 level 0.92 eV too high (28%). Against 46 measured levels of main-group defects in bulk crystals, placed in the middle of such stacks' channels, HSE06 gave a value for 43, and was 0.13 eV off on average (7% of the gap). That missed our marks, but beat predicting no change between like cases. Against 24 measured levels of transition metals placed likewise, HSE06 was 0.18 eV off on average (13% of the gap). That passed our check. Against 9 measured levels in insulators, which are less surely assigned, HSE06 gave a value for 7, and was 0.54 eV off on average (8% of the insulator's calculated gap), mostly too low. That missed our marks, but beat predicting no change between like cases. Against 36 measured valence offsets at insulators, HSE06 was 0.73 eV off on average (36% of their size), mostly too low. That missed our marks, but beat predicting no change between like cases. HSE06's isotropic hyperfine couplings were a median of 22% from 9 measured ones. That missed our marks, but beat predicting no change between like cases. On Al₂O₃ on GaN(0001): The disorder of so small a cell leaves a built-in field of about 0.9 V/nm in the film, in HSE06, which shifts its levels with depth. The Al₂O₃ has partly ordered, following the crystal, with its O in five planes, so it is no true glass, though its band edges are taken as the glass's. No vacancy was annealed. An ionic glass can close up around an ionised one, so charge +2 may reach lower forms, which would raise its levels. In two bulk cells of amorphous IGZO, anneals gained 0.5 to 0.9 eV, though much of that may have been the glass's own ageing."}, {"for": ["25%: a vacancy of O, 0.8 Å into the amorphous Al₂O₃ from interface 1, the Ga face, (0001), of Al₀.₂₅Ga₀.₇₅N under Al₂O₃ (at O157, which was bonded to two Al and one Ga), from the valence edge of Al₀.₂₅Ga₀.₇₅N"], "about": "Plane-wave PAW DFT, with waves that fade out about a cutoff of 510 eV and end at 561, the one k-point (¼, ¼, ¼) and 0.01 eV of Gaussian smearing. The meta-GGA r²SCAN and the screened hybrid HSE06 each relaxed all the atoms, at a fixed lattice. Each cell is a periodic stack of 200 to 350 atoms or so, and a charge's images are corrected for in a model of layered dielectrics. Each charge has the lowest form that a search found near that site with the charge kept at the defect. Where a level lies outside the stack's gap, one of its charges is only metastable, and may lie several eV over a form that gives its carrier to the bands. A layer's band edges are calculated apart, in the same functional on a k-mesh, and lined up by the potential at its inner atoms. They are the bulk material's, and lack a thin layer's confinement, though a monolayer's are those of the lone sheet. A crystal's have r²SCAN's shift from spin–orbit coupling, which nothing else has, and a glass's lie in the tails of its bands. Against 10 measured levels of dangling bonds at Si and SiC under SiO₂, HSE06 was 0.58 eV off on average (28% of the gap). That failed our check, as it did no better between like cases than predicting no change. On Si its +1/0 levels were on average 0.31 eV too low (28%), and its 0/−1 levels 0.13 eV too high (12%). On SiC those of a C adatom over a second-layer C, which may not be the measured centre, were 2.01 eV too high (62%). On the hollow site, which was tried afterwards, its +1/0 level was 0.43 eV too low (13%), and its 0/−1 level 0.92 eV too high (28%). Against 46 measured levels of main-group defects in bulk crystals, placed in the middle of such stacks' channels, HSE06 gave a value for 43, and was 0.13 eV off on average (7% of the gap). That missed our marks, but beat predicting no change between like cases. Against 24 measured levels of transition metals placed likewise, HSE06 was 0.18 eV off on average (13% of the gap). That passed our check. Against 9 measured levels in insulators, which are less surely assigned, HSE06 gave a value for 7, and was 0.54 eV off on average (8% of the insulator's calculated gap), mostly too low. That missed our marks, but beat predicting no change between like cases. Against 36 measured valence offsets at insulators, HSE06 was 0.73 eV off on average (36% of their size), mostly too low. That missed our marks, but beat predicting no change between like cases. HSE06's isotropic hyperfine couplings were a median of 22% from 9 measured ones. That missed our marks, but beat predicting no change between like cases. On Al₂O₃ on Al₀.₂₅Ga₀.₇₅N(0001): The disorder of so small a cell leaves a built-in field of about 0.6 V/nm in the film, in HSE06, which shifts its levels with depth. The Al₂O₃ has partly ordered, following the crystal, with its O in five planes, so it is no true glass, though its band edges are taken as the glass's. No vacancy was annealed. An ionic glass can close up around an ionised one, so charge +2 may reach lower forms, which would raise its levels. In two bulk cells of amorphous IGZO, anneals gained 0.5 to 0.9 eV, though much of that may have been the glass's own ageing."}], "members": [{"member": "0%: a vacancy of O, 0.8 Å into the amorphous Al₂O₃ from interface 1, the Ga face, (0001), of GaN under Al₂O₃ (at O157, which was bonded to two Al and one Ga), from the valence edge of GaN", "note": "In HSE06 these two charges are never the lowest together.", "HSE06": 1.82, "HISS": 2.29, "TASK": 1.38, "r²SCAN": 1.3}, {"member": "25%: a vacancy of O, 0.8 Å into the amorphous Al₂O₃ from interface 1, the Ga face, (0001), of Al₀.₂₅Ga₀.₇₅N under Al₂O₃ (at O157, which was bonded to two Al and one Ga), from the valence edge of Al₀.₂₅Ga₀.₇₅N", "note": "In HSE06 these two charges are never the lowest together.", "HSE06": 2.04, "HISS": 2.56, "TASK": 1.66, "r²SCAN": 1.53}], "agreement": {"margin": 0.05, "HISS against HSE06": {"on_each_member's_sign": {"agree": 2, "disagree": 0}, "on_each_pair's_order": {"agree": 1, "disagree": 0}, "mean_difference": 0.495, "mean_absolute_difference_as_percent_of_the_mean_size": 25.6, "mean_absolute_difference_in_changes_between_members_as_percent_of_their_mean_size": 22.7}, "TASK against HSE06": {"on_each_member's_sign": {"agree": 2, "disagree": 0}, "on_each_pair's_order": {"agree": 1, "disagree": 0}, "mean_difference": -0.41, "mean_absolute_difference_as_percent_of_the_mean_size": 21.2, "mean_absolute_difference_in_changes_between_members_as_percent_of_their_mean_size": 27.3}, "r²SCAN against HSE06": {"on_each_member's_sign": {"agree": 2, "disagree": 0}, "on_each_pair's_order": {"agree": 1, "disagree": 0}, "mean_difference": -0.515, "mean_absolute_difference_as_percent_of_the_mean_size": 26.7, "mean_absolute_difference_in_changes_between_members_as_percent_of_their_mean_size": 4.5}}}, {"quantity": "the formation energy of charge +2, in eV, with atoms exchanged with their elements and the Fermi level at the valence edge that each member names", "methods_and_checks": [{"for": ["0%: a vacancy of O, 0.8 Å into the amorphous Al₂O₃ from interface 1, the Ga face, (0001), of GaN under Al₂O₃ (at O157, which was bonded to two Al and one Ga), from the valence edge of GaN"], "about": "Plane-wave PAW DFT, with waves that fade out about a cutoff of 510 eV and end at 561, the one k-point (¼, ¼, ¼) and 0.01 eV of Gaussian smearing. The meta-GGA r²SCAN and the screened hybrid HSE06 each relaxed all the atoms, at a fixed lattice. Each cell is a periodic stack of 200 to 350 atoms or so, and a charge's images are corrected for in a model of layered dielectrics. Each charge has the lowest form that a search found near that site with the charge kept at the defect. Where a level lies outside the stack's gap, one of its charges is only metastable, and may lie several eV over a form that gives its carrier to the bands. A layer's band edges are calculated apart, in the same functional on a k-mesh, and lined up by the potential at its inner atoms. They are the bulk material's, and lack a thin layer's confinement, though a monolayer's are those of the lone sheet. A crystal's have r²SCAN's shift from spin–orbit coupling, which nothing else has, and a glass's lie in the tails of its bands. Against 10 measured levels of dangling bonds at Si and SiC under SiO₂, HSE06 was 0.58 eV off on average (28% of the gap). That failed our check, as it did no better between like cases than predicting no change. On Si its +1/0 levels were on average 0.31 eV too low (28%), and its 0/−1 levels 0.13 eV too high (12%). On SiC those of a C adatom over a second-layer C, which may not be the measured centre, were 2.01 eV too high (62%). On the hollow site, which was tried afterwards, its +1/0 level was 0.43 eV too low (13%), and its 0/−1 level 0.92 eV too high (28%). Against 46 measured levels of main-group defects in bulk crystals, placed in the middle of such stacks' channels, HSE06 gave a value for 43, and was 0.13 eV off on average (7% of the gap). That missed our marks, but beat predicting no change between like cases. Against 24 measured levels of transition metals placed likewise, HSE06 was 0.18 eV off on average (13% of the gap). That passed our check. Against 9 measured levels in insulators, which are less surely assigned, HSE06 gave a value for 7, and was 0.54 eV off on average (8% of the insulator's calculated gap), mostly too low. That missed our marks, but beat predicting no change between like cases. Against 36 measured valence offsets at insulators, HSE06 was 0.73 eV off on average (36% of their size), mostly too low. That missed our marks, but beat predicting no change between like cases. HSE06's isotropic hyperfine couplings were a median of 22% from 9 measured ones. That missed our marks, but beat predicting no change between like cases. On Al₂O₃ on GaN(0001): The disorder of so small a cell leaves a built-in field of about 0.9 V/nm in the film, in HSE06, which shifts its levels with depth. The Al₂O₃ has partly ordered, following the crystal, with its O in five planes, so it is no true glass, though its band edges are taken as the glass's. No vacancy was annealed. An ionic glass can close up around an ionised one, so charge +2 may reach lower forms, which would raise its levels. In two bulk cells of amorphous IGZO, anneals gained 0.5 to 0.9 eV, though much of that may have been the glass's own ageing."}, {"for": ["25%: a vacancy of O, 0.8 Å into the amorphous Al₂O₃ from interface 1, the Ga face, (0001), of Al₀.₂₅Ga₀.₇₅N under Al₂O₃ (at O157, which was bonded to two Al and one Ga), from the valence edge of Al₀.₂₅Ga₀.₇₅N"], "about": "Plane-wave PAW DFT, with waves that fade out about a cutoff of 510 eV and end at 561, the one k-point (¼, ¼, ¼) and 0.01 eV of Gaussian smearing. The meta-GGA r²SCAN and the screened hybrid HSE06 each relaxed all the atoms, at a fixed lattice. Each cell is a periodic stack of 200 to 350 atoms or so, and a charge's images are corrected for in a model of layered dielectrics. Each charge has the lowest form that a search found near that site with the charge kept at the defect. Where a level lies outside the stack's gap, one of its charges is only metastable, and may lie several eV over a form that gives its carrier to the bands. A layer's band edges are calculated apart, in the same functional on a k-mesh, and lined up by the potential at its inner atoms. They are the bulk material's, and lack a thin layer's confinement, though a monolayer's are those of the lone sheet. A crystal's have r²SCAN's shift from spin–orbit coupling, which nothing else has, and a glass's lie in the tails of its bands. Against 10 measured levels of dangling bonds at Si and SiC under SiO₂, HSE06 was 0.58 eV off on average (28% of the gap). That failed our check, as it did no better between like cases than predicting no change. On Si its +1/0 levels were on average 0.31 eV too low (28%), and its 0/−1 levels 0.13 eV too high (12%). On SiC those of a C adatom over a second-layer C, which may not be the measured centre, were 2.01 eV too high (62%). On the hollow site, which was tried afterwards, its +1/0 level was 0.43 eV too low (13%), and its 0/−1 level 0.92 eV too high (28%). Against 46 measured levels of main-group defects in bulk crystals, placed in the middle of such stacks' channels, HSE06 gave a value for 43, and was 0.13 eV off on average (7% of the gap). That missed our marks, but beat predicting no change between like cases. Against 24 measured levels of transition metals placed likewise, HSE06 was 0.18 eV off on average (13% of the gap). That passed our check. Against 9 measured levels in insulators, which are less surely assigned, HSE06 gave a value for 7, and was 0.54 eV off on average (8% of the insulator's calculated gap), mostly too low. That missed our marks, but beat predicting no change between like cases. Against 36 measured valence offsets at insulators, HSE06 was 0.73 eV off on average (36% of their size), mostly too low. That missed our marks, but beat predicting no change between like cases. HSE06's isotropic hyperfine couplings were a median of 22% from 9 measured ones. That missed our marks, but beat predicting no change between like cases. On Al₂O₃ on Al₀.₂₅Ga₀.₇₅N(0001): The disorder of so small a cell leaves a built-in field of about 0.6 V/nm in the film, in HSE06, which shifts its levels with depth. The Al₂O₃ has partly ordered, following the crystal, with its O in five planes, so it is no true glass, though its band edges are taken as the glass's. No vacancy was annealed. An ionic glass can close up around an ionised one, so charge +2 may reach lower forms, which would raise its levels. In two bulk cells of amorphous IGZO, anneals gained 0.5 to 0.9 eV, though much of that may have been the glass's own ageing."}], "members": [{"member": "0%: a vacancy of O, 0.8 Å into the amorphous Al₂O₃ from interface 1, the Ga face, (0001), of GaN under Al₂O₃ (at O157, which was bonded to two Al and one Ga), from the valence edge of GaN", "HSE06": 1.06, "HISS": 0.67, "r²SCAN": 2.45}, {"member": "25%: a vacancy of O, 0.8 Å into the amorphous Al₂O₃ from interface 1, the Ga face, (0001), of Al₀.₂₅Ga₀.₇₅N under Al₂O₃ (at O157, which was bonded to two Al and one Ga), from the valence edge of Al₀.₂₅Ga₀.₇₅N", "HSE06": 0.89, "HISS": 0.34, "r²SCAN": 2.31}], "agreement": {"margin": 0.05, "all methods": {"on_each_member's_sign": {"agree": 2, "disagree": 0}, "on_each_pair's_order": {"agree": 1, "disagree": 0}}, "HISS against HSE06": {"on_each_member's_sign": {"agree": 2, "disagree": 0}, "on_each_pair's_order": {"agree": 1, "disagree": 0}, "mean_difference": -0.47, "mean_absolute_difference_as_percent_of_the_mean_size": 48.2, "mean_absolute_difference_in_changes_between_members_as_percent_of_their_mean_size": 94.1}, "r²SCAN against HSE06": {"on_each_member's_sign": {"agree": 2, "disagree": 0}, "on_each_pair's_order": {"agree": 1, "disagree": 0}, "mean_difference": 1.41, "mean_absolute_difference_as_percent_of_the_mean_size": 144.1, "mean_absolute_difference_in_changes_between_members_as_percent_of_their_mean_size": 17.6}}}, {"quantity": "the formation energy of charge +1, in eV, with atoms exchanged with their elements and the Fermi level at the valence edge that each member names", "methods_and_checks": [{"for": ["0%: a vacancy of O, 0.8 Å into the amorphous Al₂O₃ from interface 1, the Ga face, (0001), of GaN under Al₂O₃ (at O157, which was bonded to two Al and one Ga), from the valence edge of GaN"], "about": "Plane-wave PAW DFT, with waves that fade out about a cutoff of 510 eV and end at 561, the one k-point (¼, ¼, ¼) and 0.01 eV of Gaussian smearing. The meta-GGA r²SCAN and the screened hybrid HSE06 each relaxed all the atoms, at a fixed lattice. Each cell is a periodic stack of 200 to 350 atoms or so, and a charge's images are corrected for in a model of layered dielectrics. Each charge has the lowest form that a search found near that site with the charge kept at the defect. Where a level lies outside the stack's gap, one of its charges is only metastable, and may lie several eV over a form that gives its carrier to the bands. A layer's band edges are calculated apart, in the same functional on a k-mesh, and lined up by the potential at its inner atoms. They are the bulk material's, and lack a thin layer's confinement, though a monolayer's are those of the lone sheet. A crystal's have r²SCAN's shift from spin–orbit coupling, which nothing else has, and a glass's lie in the tails of its bands. Against 10 measured levels of dangling bonds at Si and SiC under SiO₂, HSE06 was 0.58 eV off on average (28% of the gap). That failed our check, as it did no better between like cases than predicting no change. On Si its +1/0 levels were on average 0.31 eV too low (28%), and its 0/−1 levels 0.13 eV too high (12%). On SiC those of a C adatom over a second-layer C, which may not be the measured centre, were 2.01 eV too high (62%). On the hollow site, which was tried afterwards, its +1/0 level was 0.43 eV too low (13%), and its 0/−1 level 0.92 eV too high (28%). Against 46 measured levels of main-group defects in bulk crystals, placed in the middle of such stacks' channels, HSE06 gave a value for 43, and was 0.13 eV off on average (7% of the gap). That missed our marks, but beat predicting no change between like cases. Against 24 measured levels of transition metals placed likewise, HSE06 was 0.18 eV off on average (13% of the gap). That passed our check. Against 9 measured levels in insulators, which are less surely assigned, HSE06 gave a value for 7, and was 0.54 eV off on average (8% of the insulator's calculated gap), mostly too low. That missed our marks, but beat predicting no change between like cases. Against 36 measured valence offsets at insulators, HSE06 was 0.73 eV off on average (36% of their size), mostly too low. That missed our marks, but beat predicting no change between like cases. HSE06's isotropic hyperfine couplings were a median of 22% from 9 measured ones. That missed our marks, but beat predicting no change between like cases. On Al₂O₃ on GaN(0001): The disorder of so small a cell leaves a built-in field of about 0.9 V/nm in the film, in HSE06, which shifts its levels with depth. The Al₂O₃ has partly ordered, following the crystal, with its O in five planes, so it is no true glass, though its band edges are taken as the glass's. No vacancy was annealed. An ionic glass can close up around an ionised one, so charge +2 may reach lower forms, which would raise its levels. In two bulk cells of amorphous IGZO, anneals gained 0.5 to 0.9 eV, though much of that may have been the glass's own ageing."}, {"for": ["25%: a vacancy of O, 0.8 Å into the amorphous Al₂O₃ from interface 1, the Ga face, (0001), of Al₀.₂₅Ga₀.₇₅N under Al₂O₃ (at O157, which was bonded to two Al and one Ga), from the valence edge of Al₀.₂₅Ga₀.₇₅N"], "about": "Plane-wave PAW DFT, with waves that fade out about a cutoff of 510 eV and end at 561, the one k-point (¼, ¼, ¼) and 0.01 eV of Gaussian smearing. The meta-GGA r²SCAN and the screened hybrid HSE06 each relaxed all the atoms, at a fixed lattice. Each cell is a periodic stack of 200 to 350 atoms or so, and a charge's images are corrected for in a model of layered dielectrics. Each charge has the lowest form that a search found near that site with the charge kept at the defect. Where a level lies outside the stack's gap, one of its charges is only metastable, and may lie several eV over a form that gives its carrier to the bands. A layer's band edges are calculated apart, in the same functional on a k-mesh, and lined up by the potential at its inner atoms. They are the bulk material's, and lack a thin layer's confinement, though a monolayer's are those of the lone sheet. A crystal's have r²SCAN's shift from spin–orbit coupling, which nothing else has, and a glass's lie in the tails of its bands. Against 10 measured levels of dangling bonds at Si and SiC under SiO₂, HSE06 was 0.58 eV off on average (28% of the gap). That failed our check, as it did no better between like cases than predicting no change. On Si its +1/0 levels were on average 0.31 eV too low (28%), and its 0/−1 levels 0.13 eV too high (12%). On SiC those of a C adatom over a second-layer C, which may not be the measured centre, were 2.01 eV too high (62%). On the hollow site, which was tried afterwards, its +1/0 level was 0.43 eV too low (13%), and its 0/−1 level 0.92 eV too high (28%). Against 46 measured levels of main-group defects in bulk crystals, placed in the middle of such stacks' channels, HSE06 gave a value for 43, and was 0.13 eV off on average (7% of the gap). That missed our marks, but beat predicting no change between like cases. Against 24 measured levels of transition metals placed likewise, HSE06 was 0.18 eV off on average (13% of the gap). That passed our check. Against 9 measured levels in insulators, which are less surely assigned, HSE06 gave a value for 7, and was 0.54 eV off on average (8% of the insulator's calculated gap), mostly too low. That missed our marks, but beat predicting no change between like cases. Against 36 measured valence offsets at insulators, HSE06 was 0.73 eV off on average (36% of their size), mostly too low. That missed our marks, but beat predicting no change between like cases. HSE06's isotropic hyperfine couplings were a median of 22% from 9 measured ones. That missed our marks, but beat predicting no change between like cases. On Al₂O₃ on Al₀.₂₅Ga₀.₇₅N(0001): The disorder of so small a cell leaves a built-in field of about 0.6 V/nm in the film, in HSE06, which shifts its levels with depth. The Al₂O₃ has partly ordered, following the crystal, with its O in five planes, so it is no true glass, though its band edges are taken as the glass's. No vacancy was annealed. An ionic glass can close up around an ionised one, so charge +2 may reach lower forms, which would raise its levels. In two bulk cells of amorphous IGZO, anneals gained 0.5 to 0.9 eV, though much of that may have been the glass's own ageing."}], "members": [{"member": "0%: a vacancy of O, 0.8 Å into the amorphous Al₂O₃ from interface 1, the Ga face, (0001), of GaN under Al₂O₃ (at O157, which was bonded to two Al and one Ga), from the valence edge of GaN", "HSE06": 3.34, "HISS": 3.33, "r²SCAN": 4.07}, {"member": "25%: a vacancy of O, 0.8 Å into the amorphous Al₂O₃ from interface 1, the Ga face, (0001), of Al₀.₂₅Ga₀.₇₅N under Al₂O₃ (at O157, which was bonded to two Al and one Ga), from the valence edge of Al₀.₂₅Ga₀.₇₅N", "HSE06": 3.17, "HISS": 3.1, "r²SCAN": 3.92}], "agreement": {"margin": 0.05, "all methods": {"on_each_member's_sign": {"agree": 2, "disagree": 0}, "on_each_pair's_order": {"agree": 1, "disagree": 0}}, "HISS against HSE06": {"on_each_member's_sign": {"agree": 2, "disagree": 0}, "on_each_pair's_order": {"agree": 1, "disagree": 0}, "mean_difference": -0.04, "mean_absolute_difference_as_percent_of_the_mean_size": 1.2, "mean_absolute_difference_in_changes_between_members_as_percent_of_their_mean_size": 35.3}, "r²SCAN against HSE06": {"on_each_member's_sign": {"agree": 2, "disagree": 0}, "on_each_pair's_order": {"agree": 1, "disagree": 0}, "mean_difference": 0.74, "mean_absolute_difference_as_percent_of_the_mean_size": 22.7, "mean_absolute_difference_in_changes_between_members_as_percent_of_their_mean_size": 11.8}}}, {"quantity": "the formation energy of charge 0, in eV, with atoms exchanged with their elements", "methods_and_checks": [{"for": ["0%: a vacancy of O, 0.8 Å into the amorphous Al₂O₃ from interface 1, the Ga face, (0001), of GaN under Al₂O₃ (at O157, which was bonded to two Al and one Ga), from the valence edge of GaN"], "about": "Plane-wave PAW DFT, with waves that fade out about a cutoff of 510 eV and end at 561, the one k-point (¼, ¼, ¼) and 0.01 eV of Gaussian smearing. The meta-GGA r²SCAN and the screened hybrid HSE06 each relaxed all the atoms, at a fixed lattice. Each cell is a periodic stack of 200 to 350 atoms or so, and a charge's images are corrected for in a model of layered dielectrics. Each charge has the lowest form that a search found near that site with the charge kept at the defect. Where a level lies outside the stack's gap, one of its charges is only metastable, and may lie several eV over a form that gives its carrier to the bands. A layer's band edges are calculated apart, in the same functional on a k-mesh, and lined up by the potential at its inner atoms. They are the bulk material's, and lack a thin layer's confinement, though a monolayer's are those of the lone sheet. A crystal's have r²SCAN's shift from spin–orbit coupling, which nothing else has, and a glass's lie in the tails of its bands. Against 10 measured levels of dangling bonds at Si and SiC under SiO₂, HSE06 was 0.58 eV off on average (28% of the gap). That failed our check, as it did no better between like cases than predicting no change. On Si its +1/0 levels were on average 0.31 eV too low (28%), and its 0/−1 levels 0.13 eV too high (12%). On SiC those of a C adatom over a second-layer C, which may not be the measured centre, were 2.01 eV too high (62%). On the hollow site, which was tried afterwards, its +1/0 level was 0.43 eV too low (13%), and its 0/−1 level 0.92 eV too high (28%). Against 46 measured levels of main-group defects in bulk crystals, placed in the middle of such stacks' channels, HSE06 gave a value for 43, and was 0.13 eV off on average (7% of the gap). That missed our marks, but beat predicting no change between like cases. Against 24 measured levels of transition metals placed likewise, HSE06 was 0.18 eV off on average (13% of the gap). That passed our check. Against 9 measured levels in insulators, which are less surely assigned, HSE06 gave a value for 7, and was 0.54 eV off on average (8% of the insulator's calculated gap), mostly too low. That missed our marks, but beat predicting no change between like cases. Against 36 measured valence offsets at insulators, HSE06 was 0.73 eV off on average (36% of their size), mostly too low. That missed our marks, but beat predicting no change between like cases. HSE06's isotropic hyperfine couplings were a median of 22% from 9 measured ones. That missed our marks, but beat predicting no change between like cases. On Al₂O₃ on GaN(0001): The disorder of so small a cell leaves a built-in field of about 0.9 V/nm in the film, in HSE06, which shifts its levels with depth. The Al₂O₃ has partly ordered, following the crystal, with its O in five planes, so it is no true glass, though its band edges are taken as the glass's. No vacancy was annealed. An ionic glass can close up around an ionised one, so charge +2 may reach lower forms, which would raise its levels. In two bulk cells of amorphous IGZO, anneals gained 0.5 to 0.9 eV, though much of that may have been the glass's own ageing."}, {"for": ["25%: a vacancy of O, 0.8 Å into the amorphous Al₂O₃ from interface 1, the Ga face, (0001), of Al₀.₂₅Ga₀.₇₅N under Al₂O₃ (at O157, which was bonded to two Al and one Ga), from the valence edge of Al₀.₂₅Ga₀.₇₅N"], "about": "Plane-wave PAW DFT, with waves that fade out about a cutoff of 510 eV and end at 561, the one k-point (¼, ¼, ¼) and 0.01 eV of Gaussian smearing. The meta-GGA r²SCAN and the screened hybrid HSE06 each relaxed all the atoms, at a fixed lattice. Each cell is a periodic stack of 200 to 350 atoms or so, and a charge's images are corrected for in a model of layered dielectrics. Each charge has the lowest form that a search found near that site with the charge kept at the defect. Where a level lies outside the stack's gap, one of its charges is only metastable, and may lie several eV over a form that gives its carrier to the bands. A layer's band edges are calculated apart, in the same functional on a k-mesh, and lined up by the potential at its inner atoms. They are the bulk material's, and lack a thin layer's confinement, though a monolayer's are those of the lone sheet. A crystal's have r²SCAN's shift from spin–orbit coupling, which nothing else has, and a glass's lie in the tails of its bands. Against 10 measured levels of dangling bonds at Si and SiC under SiO₂, HSE06 was 0.58 eV off on average (28% of the gap). That failed our check, as it did no better between like cases than predicting no change. On Si its +1/0 levels were on average 0.31 eV too low (28%), and its 0/−1 levels 0.13 eV too high (12%). On SiC those of a C adatom over a second-layer C, which may not be the measured centre, were 2.01 eV too high (62%). On the hollow site, which was tried afterwards, its +1/0 level was 0.43 eV too low (13%), and its 0/−1 level 0.92 eV too high (28%). Against 46 measured levels of main-group defects in bulk crystals, placed in the middle of such stacks' channels, HSE06 gave a value for 43, and was 0.13 eV off on average (7% of the gap). That missed our marks, but beat predicting no change between like cases. Against 24 measured levels of transition metals placed likewise, HSE06 was 0.18 eV off on average (13% of the gap). That passed our check. Against 9 measured levels in insulators, which are less surely assigned, HSE06 gave a value for 7, and was 0.54 eV off on average (8% of the insulator's calculated gap), mostly too low. That missed our marks, but beat predicting no change between like cases. Against 36 measured valence offsets at insulators, HSE06 was 0.73 eV off on average (36% of their size), mostly too low. That missed our marks, but beat predicting no change between like cases. HSE06's isotropic hyperfine couplings were a median of 22% from 9 measured ones. That missed our marks, but beat predicting no change between like cases. On Al₂O₃ on Al₀.₂₅Ga₀.₇₅N(0001): The disorder of so small a cell leaves a built-in field of about 0.6 V/nm in the film, in HSE06, which shifts its levels with depth. The Al₂O₃ has partly ordered, following the crystal, with its O in five planes, so it is no true glass, though its band edges are taken as the glass's. No vacancy was annealed. An ionic glass can close up around an ionised one, so charge +2 may reach lower forms, which would raise its levels. In two bulk cells of amorphous IGZO, anneals gained 0.5 to 0.9 eV, though much of that may have been the glass's own ageing."}], "members": [{"member": "0%: a vacancy of O, 0.8 Å into the amorphous Al₂O₃ from interface 1, the Ga face, (0001), of GaN under Al₂O₃ (at O157, which was bonded to two Al and one Ga), from the valence edge of GaN", "HSE06": 5.16, "HISS": 5.62, "r²SCAN": 5.36}, {"member": "25%: a vacancy of O, 0.8 Å into the amorphous Al₂O₃ from interface 1, the Ga face, (0001), of Al₀.₂₅Ga₀.₇₅N under Al₂O₃ (at O157, which was bonded to two Al and one Ga), from the valence edge of Al₀.₂₅Ga₀.₇₅N", "HSE06": 5.22, "HISS": 5.66, "r²SCAN": 5.44}], "agreement": {"margin": 0.05, "all methods": {"on_each_member's_sign": {"agree": 2, "disagree": 0}, "on_each_pair's_order": {"agree": 0, "disagree": 0, "too_close_to_tell": 1}}, "HISS against HSE06": {"on_each_member's_sign": {"agree": 2, "disagree": 0}, "on_each_pair's_order": {"agree": 0, "disagree": 0, "too_close_to_tell": 1}, "mean_difference": 0.45, "mean_absolute_difference_as_percent_of_the_mean_size": 8.7, "mean_absolute_difference_in_changes_between_members_as_percent_of_their_mean_size": 33.3}, "r²SCAN against HSE06": {"on_each_member's_sign": {"agree": 2, "disagree": 0}, "on_each_pair's_order": {"agree": 1, "disagree": 0}, "mean_difference": 0.21, "mean_absolute_difference_as_percent_of_the_mean_size": 4.0, "mean_absolute_difference_in_changes_between_members_as_percent_of_their_mean_size": 33.3}}}]}